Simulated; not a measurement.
{"step": "Ru(acac)2(CO)2* → Ru(acac)(CO)2* + acac*", "abbreviations": {"acac": "acetylacetonate, C5H7O2"}, "face": "Ru(0001)", "about": "Part of a network of reactions for the thermal atomic layer deposition of Ru on itself. The slab was cut from the crystal at rev-vdW-DF2's lattice (a = 2.711, c = 4.276 Å), and is 6.4 Å thick, with its lowest 50% of atoms held. In rev-vdW-DF2's tests of this slab with Cl, CO and an adatom, a finer k-mesh than the energies' moved an energy of adsorption by up to 0.01 eV (0.5%), a wider cell (where the site was the same) by 0.01 eV (0.6%), and more held layers by 0.07 eV (3.3%), where the percentages are of those energies' mean size.", "method": "Plane-wave PAW DFT in our DFT code. rev-vdW-DF2 made the structures and vibrations, from starts that learned potentials proposed, and r²SCAN+rVV10, optB88-vdW and RPBE are single points on those structures. optB88-vdW is close kin to rev-vdW-DF2, so their agreement shows little, and RPBE has no dispersion, so it binds large fragments too weakly. A star marks what is adsorbed. Each fragment is alone in its cell on a clean face, where a film that grows is crowded and rough. Energies are electronic, with no zero-point energy unless they say so. The slab is Ru100, with its lowest 50 atoms held, in a cell of 1.59 nm² by 27.5 Å, with a dipole correction. Its k-mesh is 2×2 shifted for structures and 3×3 shifted for energies, which are extrapolated from a Gaussian smearing of 0.2 eV. Each energy had a search for lower electronic states. rev-vdW-DF2's also tested for a magnet, and the other methods have spin only where it found one. Wavenumbers are with the slab held still, so by the reduced mass the stretch of a bond to one of its atoms is too low, by up to about half where that atom is much the lighter. Reactants and products are each at their lowest found, and apart, from runs that aren't among those timed here. For a metal complex that any cycle doses, a whole silane, H2, O2, O3 and N2O, that is only among the forms in which it lands from the gas. Free molecules and solids were relaxed in rev-vdW-DF2 too, in cells and meshes of their own, and each method has one cutoff for them and the slab. Atoms count as bonded within 1.22 times the sum of their covalent radii plus 0.1 Å, and hollows of different stacking aren't told apart.", "search": "The learned potential PET-MAD began 32 scans, and refined the lowest. Another learned potential climbed from 32 copies of the lowest tops. DFT tried 2 of the lowest paths, and a lower one may exist. Moves between sites and conformers are taken to be faster than the step. One calculator jumped between all these structures, which is the likely cause of any warning on its trajectory's energy.", "known_errors": ["Against 15 barriers of small molecules on Ru, Rh, Ir and NiAl, derived from measurements (three are those of functionals that match molecular beams, one of them RPBE), the mean absolute error was 0.41 eV (46% of the mean size) in rev-vdW-DF2, 0.50 (55%) in r²SCAN+rVV10, 0.35 (39%) in optB88-vdW and 0.16 (18%) in RPBE. On average rev-vdW-DF2 put the 7 from the gas 0.56 eV (77%) too low, the 5 splittings on the surface 0.29 eV (31%) too low and the 3 recombinations 0.28 eV (22%) too high. In rev-vdW-DF2, 29 differences between them of over 0.2 eV (0.87 on average) were 58% off, and 86% had the right sign. So rev-vdW-DF2 missed our pass mark (0.2 eV and 25%, with differences under 50% off and 85% right in sign). RPBE met it. Trends between faces are barely tested. No measured case had a halogen, a precursor or a large ligand, or was on Mo or a silicide.", "In all 26 whole reactions that were checked against tabulated enthalpies (of metal halides, carbonyls and RuO₄), all four methods put the way from the gaseous precursor to the film too far uphill, by a mean 1.6 to 1.9 eV a molecule (47% to 57% of the mean size). Their spread doesn't show this error, and how it's shared among the steps is unknown.", "A random 162 steps were searched again on PET-MAD alone, about three times as hard and from another seed. In rev-vdW-DF2 its top was over 0.1 eV lower (about 14% of a typical barrier) in 24, and that much higher in 11. Only 10 of the lower ones were converged saddles that lead to the products, and those were at most 0.5 eV lower.", "As a test of the program alone, VASP made r²SCAN+rVV10 single points on the same structures for 1099 steps of smaller fragments without spin. Its barriers differed from our DFT code's by a mean 0.004 eV (0.6% of their mean size), and by at most 0.03."], "outcome": "The top is a saddle that was converged on DFT's forces, with a negative curvature along its mode. DFT relaxations from its two sides gave the structures before and after it. Those could stop at 0.05 eV/Å, so either may be a shelf and no true minimum. It's the highest point of a path of several stages, not all of which DFT followed. The reactants are still whole on both sides of this saddle, so it only changes how they're bound. A further search went on from there towards the products, and its top lies 0.83 eV lower in rev-vdW-DF2.", "top_above_the_reactants_eV": {"rev-vdW-DF2": 0.7, "r²SCAN+rVV10": 0.76, "optB88-vdW": 0.62, "RPBE": 0.78, "range": "0.16 eV, 22% of their mean size (0.14 eV without RPBE)"}, "top_above_the_free_molecule_eV": {"rev-vdW-DF2": -2.18, "r²SCAN+rVV10": -2.94, "optB88-vdW": -2.14, "RPBE": 1.31, "range": "4.25 eV, 198% of their mean size (0.80 eV without RPBE)", "signs": "differ, but only by RPBE's"}, "reaction_energy_eV": {"rev-vdW-DF2": -1.73, "r²SCAN+rVV10": -1.67, "optB88-vdW": -1.52, "RPBE": -0.88, "range": "0.85 eV, 59% of their mean size (0.21 eV without RPBE)", "signs": "agree"}, "rates": {"about": "By transition-state theory, at kT/h over the highest in free energy of the top and the two sides, with no tunnelling, diffusion or count of equivalent paths. Where two fragments meet, a constant is per site, and is to be multiplied by both coverages. The adsorbate's atoms vibrate harmonically on a rigid slab, with imaginary modes and those under 50 cm⁻¹ raised to that, which understates the entropy of what is loosely bound.", "°C": [200, 300, 400], "forward": {"rev-vdW-DF2_zero_point_change_to_the_top_eV": 0.0, "rev-vdW-DF2_prefactor_over_the_top_at_300_°C_per_s": "1.7e+13", "log10_rate_constant_per_s": {"rev-vdW-DF2": [5.6, 7.0, 8.0], "r²SCAN+rVV10": [5.0, 6.5, 7.6], "optB88-vdW": [6.5, 7.7, 8.6], "RPBE": [4.8, 6.3, 7.4], "range": [1.7, 1.4, 1.2], "range_without_RPBE": [1.5, 1.2, 1.0]}}, "backward": {"rev-vdW-DF2_zero_point_change_to_the_top_eV": 0.07, "rev-vdW-DF2_prefactor_over_the_top_at_300_°C_per_s": "8.1e+14", "log10_rate_constant_per_s": {"rev-vdW-DF2": [-11.7, -7.0, -3.7], "r²SCAN+rVV10": [-11.7, -7.0, -3.8], "optB88-vdW": [-8.7, -4.5, -1.6], "RPBE": [-3.6, -0.3, 1.9], "range": [8.1, 6.7, 5.7], "range_without_RPBE": [3.0, 2.5, 2.2]}}, "from_the_gas": {"about": "Of an ideal gas that is trapped at every collision, and then either leaves or takes this step, on 15 sites a nm².", "collisions_per_site_and_s_at_10_Pa": [4300.0, 3900.0, 3600.0], "log10_chance_per_collision": {"rev-vdW-DF2": [0.0, 0.0, 0.0], "r²SCAN+rVV10": [0.0, 0.0, 0.0], "optB88-vdW": [0.0, 0.0, 0.0], "RPBE": [-21.5, -19.1, -17.4], "range": [21.5, 19.1, 17.4], "range_without_RPBE": [0.0, 0.0, 0.0]}}}, "in_rev-vdW-DF2": {"apart": {"Ru(acac)2(CO)2*": "Ru to 1 Ru; O to 1 Ru (×3); C to 1 Ru (×2); H to 1 Ru; C to 2 Ru", "Ru(acac)(CO)2*": "Ru to 3 Ru; C to 1 Ru (×3); O to 1 Ru; C to 3 Ru", "acac*": "C to 1 Ru (×2); O to 2 Ru (×2); C to 2 Ru"}, "along_the_path": {"before": {"eV_against_the_top_on_the_structures_mesh": -0.63, "parting_Ru1–O7_Å": 2.11, "bonded": "Ru to 1 Ru; H to 1 Ru (×2); O to 1 Ru (×3); C to 1 Ru (×3)"}, "top": {"eV_against_the_top_on_the_structures_mesh": 0.0, "parting_Ru1–O7_Å": 2.09, "bonded": "Ru to 2 Ru; C to 1 Ru (×4); O to 1 Ru (×3)"}, "after": {"eV_against_the_top_on_the_structures_mesh": -0.2, "parting_Ru1–O7_Å": 2.09, "bonded": "Ru to 2 Ru; C to 1 Ru (×4); O to 1 Ru (×3); O to 2 Ru"}}, "at_the_top": {"bonds_to_the_slab_Å": {"Ru1–Ru(s)": [2.73, 3.08], "C6–Ru(s)": [2.29], "O7–Ru(s)": [2.14], "C8–Ru(s)": [2.24], "C10–Ru(s)": [2.48], "O15–Ru(s)": [2.08], "C30–Ru(s)": [1.91], "O31–Ru(s)": [2.31]}, "own_bonds_Å": {"C2–C6": 1.51, "Ru1–O7": 2.09, "C6–O7": 1.35, "C6–C8": 1.46, "C8–C10": 1.42, "C10–C11": 1.51, "C10–O15": 1.34, "C16–C20": 1.51, "Ru1–O21": 2.13, "C20–O21": 1.27, "C20–C22": 1.41, "C22–C24": 1.4, "C24–C25": 1.49, "Ru1–O29": 2.06, "C24–O29": 1.31, "Ru1–C30": 2.11, "C30–O31": 1.23, "Ru1–C32": 1.83, "C32–O33": 1.16}, "bader_charge_e": -1.02, "bader_charges_e": {"Ru1": 1.1, "C2": 0.01, "C6": 0.51, "O7": -1.04, "C8": -0.12, "C10": 0.57, "C11": 0.02, "O15": -1.06, "C16": 0.01, "C20": 0.78, "O21": -1.07, "C22": -0.05, "C24": 0.69, "C25": 0.01, "O29": -1.09, "C30": 0.57, "O31": -1.11, "C32": 0.99, "O33": -1.1}, "work_function_eV": {"clean": 5.29, "with_it": 4.12}, "d_band_centre_of_the_bonded_atoms_when_clean_eV": -1.46, "largest_move_of_a_slab_atom_Å": 0.15, "wavenumbers_cm-1": "131i 26 39 53 60 63 71 78 82 94 110 122 130 144 148 180 201 205 218 219 226 239 251 267 269 278 284 302 321 345 369 371 408 416 430 456 482 486 504 526 529 555 596 604 626 634 672 787 788 849 856 909 929 951 978 985 988 998 1003 1009 1012 1114 1168 1191 1246 1266 1300 1317 1338 1341 1344 1354 1392 1399 1404 1409 1412 1417 1421 1428 1438 1495 1512 1540 1981 2786 2882 2916 2939 2950 2958 2978 3010 3013 3013 3037 3042 3054 3100", "structure_Å": "Ru1 0.00 0.00 2.60; C2 -3.24 2.83 2.92; H3 -3.03 2.88 4.00; H4 -4.02 2.08 2.74; H5 -3.62 3.82 2.60; C6 -1.95 2.46 2.21; O7 -1.72 1.13 2.23; C8 -0.91 3.49 2.25; H9 -1.27 4.42 2.69; C10 0.51 3.39 2.23; C11 1.29 4.41 3.02; H12 1.30 4.10 4.08; H13 2.34 4.48 2.67; H14 0.83 5.41 2.95; O15 1.19 2.28 1.91; C16 1.95 1.98 6.00; H17 2.29 1.41 6.87; H18 2.75 2.69 5.75; H19 1.04 2.53 6.25; C20 1.70 1.07 4.82; O21 0.63 1.29 4.17; C22 2.67 0.08 4.53; H23 3.51 0.03 5.23; C24 2.76 -0.76 3.42; C25 4.00 -1.58 3.24; H26 4.58 -1.66 4.17; H27 3.75 -2.58 2.85; H28 4.65 -1.09 2.48; O29 1.86 -0.88 2.49; C30 -0.90 -1.71 1.76; O31 -1.41 -2.73 2.20; C32 -0.67 -0.90 4.05; O33 -1.10 -1.46 4.97; Ru(s) -0.58 -0.85 0.07; Ru(s) 0.79 1.50 0.03; Ru(s) -1.98 1.47 0.14; Ru(s) -0.59 3.85 0.06; Ru(s) -1.94 -3.26 0.02"}}, "notes": ["Ru(acac)2(CO)2* is taken as it lands from the gas, with no full bond from its Ru to the slab. A form with one may be much lower, and may be the one in which it lands on another face.", "Whatever has over nine atoms other than H is in a wider cell than the rest. Each energy is taken against its own cell's clean slab.", "In RPBE the reactant lies above the free molecule at this structure, so that method's rates here mean little."], "doubts": ["Some of these results are doubtful; see the notes after them."], "notes_on_the_results": {"doubts": ["Ru(acac)(CO)2* has a ligand that touches its Ru only by another atom than the usual C, which is 2.64 Å away."]}, "run_times": ["a search for a fragment's poses with the learned potential PET-MAD (133 atoms): 1,183 s on 16 vCPUs (AMD EPYC).", "a search for a step's saddles with the learned potential PET-MAD, 3 runs (133 atoms): 2,497 to 4,880 s each on 16 vCPUs (AMD EPYC).", "rev-vdW-DF2 search for a saddle and its ends in our DFT code, with the learned potential PET-MAD choosing the steps, 2 runs (133 atoms): 1,719 to 3,075 s each on 16 vCPUs (AMD EPYC).", "rev-vdW-DF2 relaxation of a slab in our DFT code (100 atoms): 82 s on 16 vCPUs (AMD EPYC).", "rev-vdW-DF2 single point on a slab in our DFT code, with a search for lower electronic states, 3 runs (100 to 133 atoms): 43 to 1,062 s each on 16 vCPUs (AMD EPYC).", "r²SCAN+rVV10 single point on a slab in our DFT code, with a search for lower electronic states, 2 runs (100 to 133 atoms): 330 to 433 s each on 16 vCPUs (AMD EPYC).", "optB88-vdW single point on a slab in our DFT code, with a search for lower electronic states, 2 runs (100 to 133 atoms): 94 to 127 s each on 16 vCPUs (AMD EPYC).", "RPBE single point on a slab in our DFT code, with a search for lower electronic states, 2 runs (100 to 133 atoms): 73 to 131 s each on 16 vCPUs (AMD EPYC).", "searches for saddles and their ends with a learned potential, and not DFT (133 atoms): 48 s on one shared H100.", "rev-vdW-DF2 force constants of an adsorbate by finite differences in our DFT code, 6 runs (133 atoms): 1,079 to 2,165 s each on 16 vCPUs (AMD EPYC)."]}